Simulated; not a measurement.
{"formula": "ZnV3O8", "space_group": "Cm", "property": "spontaneous polarisation and its reversal", "method": {"name": "r²SCAN+U (U = 1 eV on V), with a search for a non-polar structure from which the Berry phase could be followed, at 0 K", "program": "The DFT code, with our own scripts for that search", "known_error": "The error of these figures isn't known, since our tests against measurement counted no such run."}, "notes": ["Of six far references that were found, DFT was given only the two that a learned potential, PET-OMat, chose after relaxing each itself. No value here is the potential's.", "References were sought only in the crystal's primitive cell. An antipolar order that needs a larger cell wasn't tried, and could lie far lower, even below the crystal.", "The search can miss a real ferroelectric, as in our tests it did NaNO₂, which reverses by turning its groups.", "The remaining notes are on the crystal's structure and ground state.", "r²SCAN+U can choose the wrong magnetic order, or give one to a crystal that really has none.", "A U can give moments to a compound with one d electron that really has none, as it does the metal SrVO₃, and VO₂, whose ions really pair."], "caution": "Some of these results are doubtful; see the notes after them.", "structure": {"cell": {"a": 12.074, "b": 3.658, "c": 6.478, "beta": 106.25}, "sites": [["Zn", "2a", 0, 0, 0], ["V", "2a", 0.101, 0, 0.5708], ["V", "2a", 0.2969, 0, 0.0177], ["V", "2a", 0.4005, 0, 0.5886], ["O", "2a", 0.0706, 0, 0.312], ["O", "2a", 0.1527, 0, 0.9408], ["O", "2a", 0.2511, 0, 0.6509], ["O", "2a", 0.339, 0, 0.3082], ["O", "2a", 0.4421, 0, 0.922], ["O", "2a", 0.566, 0, 0.6085], ["O", "2a", 0.8179, 0, 0.0102], ["O", "2a", 0.9429, 0, 0.6265]], "relaxed_in": "r²SCAN+U (U = 1 eV on V)", "starting_structure": "a calculated one from the Alexandria database"}, "values": {"spontaneous_polarisation_μC_per_cm2": null, "switching_barrier_upper_bound_meV_per_atom": null, "polar_well_depth_upper_bound_meV_per_atom": null, "ideal_switching_field_upper_bound_MV_per_cm": null}, "ground_state": {"method": "r²SCAN+U", "program": "dft", "energy_above_hull_meV_per_atom": 62, "magnetic_order": "ferromagnetic", "kind_of_order_is_decided_in_this_method": false}, "notes_on_the_results": {"notes": ["This run failed a check, so its figures are only in these notes, as calculated, and aren't given as values. The non-polar structure that was found is so distant that, without a firm path to it, it says little of the polar well.", "No polarisation or barrier is given. The reference is a non-polar structure halfway to the reversed crystal, but it came out with no gap, or one under 0.15 eV, which in a magnet may be a failing of the calculation. Each atom is taken straight to a nearby place of its kind in the reversed copy, so routes on which a group turns far, and most on which layers slide, aren't tried.", "Relaxed with its symmetry held, the reference has space group P-1, and came out 120 meV per atom above the crystal.", "With its own axes and origin, it has a = 3.563 Å, b = 6.091 Å, c = 6.132 Å, alpha = 102.57°, beta = 90.71° and gamma = 90.3°, with Zn at 1a (0, 0, 0), V at 1f (0.5, 0, 0.5), V at 2i (0.4648, 0.4015, 0.2514), O at 1b (0, 0, 0.5), O at 1e (0.5, 0.5, 0), O at 2i (0.0038, 0.6743, 0.7883), O at 2i (0.4914, 0.6723, 0.436) and O at 2i (0.4923, 0.024, 0.2042).", "Another reference, in space group P-1, lies 462 meV per atom above the crystal. It gives no polarisation, since it came out with no gap, or one under 0.15 eV, which in a magnet may be a failing of the calculation.", "The lowest reference did relax, but we give no depth for the polar well where a calculation on its route failed or is in doubt.", "The search found only far references, which take a large shear, or a shift of over 1.2 Å for some atom or 0.56 Å as a root mean square. A real crystal may well not switch by so long a route.", "With a U this crystal's electrons have several states, which weren't searched again in the reference. That could therefore lie lower, so its energy, the well's depth and the field aren't given as values. Where a reference slides back into the crystal, it is relaxed again from a symmetric filling of the orbitals, which can leave it tens of meV per atom too high.", "The remaining notes are on the crystal's structure and ground state.", "The crystal lies 62 meV per atom above another structure of this formula, a measured one (COD 1525827) in space group Iba2.", "The magnetic order is undecided, since the lowest states are too close to rank with confidence."]}, "run_times": {"this_property": ["The learned potential PET-OMat, screening of polarisation-switching paths (12 atoms, 6 paths): 49 s on 4 vCPUs (AMD EPYC).", "r²SCAN+U relaxation, 6 runs (12 atoms, spin-polarised): from 13 s (288 k-points, 2 steps) to 83 s (128 k-points, 21 steps) on 16 vCPUs, summing to 4.2 min.", "r²SCAN+U single point (12 atoms, 784 k-points, spin-polarised): 31 s on 16 vCPUs (AMD EPYC).", "r²SCAN+U single point with band energies, 3 runs (12 atoms, 288 k-points, spin-polarised): from 33 s (bands at 45 k-points) to 40 s (bands at 468 k-points) on 16 vCPUs (Intel Xeon), summing to 1.8 min.", "Together these used 1.8 vCPU-hours."]}}